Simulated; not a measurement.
{"formula": "Co2O3", "space_group": "R-3", "property": "band gap", "method": {"name": "HSE06, without phonons or spin–orbit coupling, but for the values that name the coupling", "program": "dft", "known_error": "In our tests on eight compounds of Cr, Fe, Co or Ni without moments, HSE06's gap was always wider than the measured one, by 0.5 to 2.3 eV, about as much as it lay above plain r²SCAN's."}, "notes": ["If this gap lies between the filled and the empty d levels of Co, HSE06 may overstate it, since in pyrite it sets such levels over 1 eV farther apart than GW does (Zhang and Jiang, 2021, Front. Chem. 9, 747972).", "HSE06's band edges were sought on its k-mesh, at points where the ground state's bands lie at or near their edges, and where its own levels pointed to a narrower gap. So a place that symmetry doesn't fix is usually taken from those bands, and is only rough.", "Coordinates of k are in the reciprocal axes of the conventional cell."], "caution": "The crystal's structure or ground state is in some doubt; see the notes after the results.", "values": {"band_gap_eV": 3.08, "gap_type": "indirect", "valence_top_at": "near k = (0.04, 0.27, 1.15)", "conduction_bottom_at": "Γ", "least_direct_gap_eV": 3.29, "least_direct_gap_at": "Γ", "band_gap_with_spin_orbit_eV": 3.08}, "measured": ["Measured on Co2O3 (phase not stated): band gap 1.8 eV (approximate value)."], "structure": {"cell": {"a": 4.818, "c": 13.514}, "sites": [["Co", "3a", 0, 0, 0], ["Co", "3b", 0, 0, 0.5], ["Co", "6c", 0, 0, 0.1816], ["O", "18f", 0.0226, 0.371, 0.7597]], "relaxed_in": "r²SCAN+U (U = 2.3 eV on Co)", "starting_structure": "a calculated one from the Open Quantum Materials Database"}, "ground_state": {"method": "r²SCAN+U", "program": "dft", "energy_above_hull_meV_per_atom": 114, "band_gap_eV": 1.88, "magnetic_order": "none"}, "notes_on_the_results": {"notes": ["Spin–orbit coupling doesn't change the gap in r²SCAN on this structure, and so is taken not to change HSE06's.", "In r²SCAN the coupling makes the gap direct.", "The remaining notes are on the crystal's structure and ground state.", "Another structure of this formula, one built by analogy with a form of Fe₂O₃, in space group R-3c, lies 70 meV per atom below the crystal."]}, "run_times": {"this_property": ["HSE06 single point with band energies (10 atoms, 100 k-points, bands at 4 k-points): 16 s on 16 vCPUs (Intel Xeon).", "r²SCAN single point, 2 runs (10 atoms): 4 s (100 k-points) and 10 s (432 k-points) on 4 vCPUs (Intel Xeon).", "r²SCAN single point with band energies (10 atoms, 320 k-points, bands at 246 k-points): 8 s on 16 vCPUs (Intel Xeon).", "r²SCAN single point with band energies (10 atoms, 320 k-points, bands at 3 k-points): 7 s on 4 vCPUs (Intel Xeon).", "r²SCAN+SOC single point with band energies (10 atoms, 196 k-points, with a search for the band edges over many further k-points): 7 s on 16 vCPUs (AMD EPYC).", "Together these used 9.7 vCPU-minutes.", "Of these, the runs added for a hybrid functional (methods run: HSE06) used 4.3 vCPU-minutes.", "Of these, the runs added for a study of the band edges with spin–orbit coupling (methods run: r²SCAN, r²SCAN+SOC) used 5.4 vCPU-minutes.", "A calculation may also rest on runs that weren't added for it."]}}